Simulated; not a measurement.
{"formula": "ScInS3", "space_group": "Cmc2_1", "property": "Bader charges", "method": {"name": "r²SCAN+rVV10, with Bader's analysis of the density", "program": "our DFT code", "known_error": "In our tests on over 100 crystals, our DFT code's and VASP's mean charges of an element differed by 0.01 e in the median, and by about 0.3 e at most, in perchlorates, where our DFT code's match a calculation with all the electrons."}, "notes": ["Sites are numbered by element in the order of the structure's list, and are given only where an element's atoms differ by 0.05 e or more.", "A Bader charge is not an oxidation state: in a salt it's usually smaller, and in an alloy it also counts how the atoms share the space.", "Our own script averages the atoms' charges, and gives any maximum of the density on a bond between two like atoms of a non-metal or metalloid to those atoms.", "The remaining notes are on the crystal's structure and ground state.", "The gap in r²SCAN+rVV10 is typically 20 to 30% too narrow, by our tests."], "values": {"mean_charges_e": {"Sc": 1.9, "In": 1.34, "S": -1.08}, "charges_of_unlike_sites_e": {"S1": -0.95, "S2": -1.22, "S3": -1.07}, "mean_basin_volumes_Å3": {"Sc": 10.3, "In": 18.4, "S": 29.2}}, "structure": {"cell": {"a": 3.87, "b": 19.009, "c": 6.332}, "sites": [["Sc", "4a", 0, 0.1698, 0], ["In", "4a", 0, 0.3897, 0.0615], ["S", "4a", 0, 0.0602, 0.7466], ["S", "4a", 0, 0.2738, 0.2669], ["S", "4a", 0, 0.3924, 0.682]], "relaxed_in": "r²SCAN+rVV10", "starting_structure": "a calculated one from the Alexandria database"}, "ground_state": {"method": "r²SCAN+rVV10", "program": "our DFT code", "energy_above_hull_meV_per_atom": 52, "magnetic_order": "none"}, "run_times": {"this_property": ["Our DFT code, r²SCAN+rVV10 single point with Bader charges (10 atoms, 200 k-points): 37 s on 4 vCPUs (AMD EPYC)."]}}